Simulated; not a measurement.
{"title": "On fluorinated anatase TiO₂(101), with 10.3 F per nm², one Ti atom takes 1 H in exchange for the surface's halide", "sort": "ligand exchange", "process": "A model of a step in thermal atomic layer etching. Materials and reagents are varied systematically, so this pair needn't be a known or workable etch.", "surface": "fluorinated anatase TiO₂(101), with 10.3 F per nm². The reacting atom is one of the top Ti atoms, chosen for its bonds to F. It starts with 4 O and 2 F as neighbours, of which 1 F is terminal.", "notation": "Each energy is that of its equation's right side less the left, so it's negative where energy is released. What isn't in square brackets is a gas.", "series": [{"series": "On fluorides and fluorinated surfaces, a metal atom takes 1 H in exchange for the surface's halide", "what_changes": "the surface", "here": "fluorinated anatase TiO₂(101), with 10.3 F per nm²"}, {"series": "On fluorinated anatase TiO₂(101), with 10.3 F per nm², one Ti atom takes 1 of an anionic ligand in exchange for the surface's halide", "what_changes": "the ligand", "here": "H"}, {"series": "On fluorinated anatase TiO₂(101), with 10.3 F per nm², one Ti atom takes one H after another", "what_changes": "their number", "here": 1}], "method": {"slab": "The slab was cut from the bulk crystal, with 4 corrugated layers, of which the lowest is held. Some of the top layer's O were each exchanged for two F, at places that were sought with the learned potential PET-MAD and ranked in r²SCAN+rVV10. Its back has the same ending, which is held too. For this record DFT relaxed all but the 42 held atoms of the slab's 156 (Ti₄₈O₈₄F₂₄), in a periodic cell of 11.33 by 10.25 Å at 90° (1.16 nm²) that is 35 Å high.", "dft": "Plane-wave PAW DFT in our DFT code, with a cutoff of 570 eV (around which the plane waves fade out), a 2×2 mesh of k-points shifted from Γ by 0.5 and 0.5 of a step, Gaussian smearing of 0.02 eV and a dipole correction. Each gas is one molecule in a box, at the same cutoff. Structures were converged on r²SCAN+rVV10's own forces, to 0.03 eV/Å unless a doubt says otherwise, by our optimiser, in which a learned potential only chooses the next point. Each energy is then a single point with a search for lower electronic states, magnetic ones included. The values in HSE06-D3(BJ), rev-vdW-DF2, RPBE and ωB97M-V are such single points on r²SCAN+rVV10's structures, and not those methods' own minima or saddles. RPBE has no dispersion term, so can put a state that dispersion binds, as it does a large adsorbed molecule, far too high.", "search": "Each changed surface was searched with the potential PET-MAD-S 1.6, learned from r²SCAN without spin, with D3(BJ) added, in 144 to 576 relaxations from random starts, short hot dynamics, ligands placed anew and hops of anions. Only forms in which every ligand is whole and bonded to the reacting atom, and no other metal atom has moved by over 1.6 Å, were counted. Those counts include a deeper search, from new starts and with more moves of anions, for the surface without its Ti atom and 4 F. The vacancy was also searched without the limit on moves, which found nothing over 0.1 eV below the given form. More starts were then made from these states' forms and their relatives' (with other ligands, or more or fewer, on this slab or a like one), and most were first relaxed and ranked with a second learned potential. Such a start led DFT to the given form of [the surface without its Ti atom and 4 F]. This record's counts and times leave out that ranking, and the starts that weren't kept. Molecules' shapes and spins were searched with the learned potential OrbMol-v2. DFT relaxed the lowest one or few of each, and its own lowest is given. A lower form may exist."}, "known_errors": ["This sort missed our check against the temperatures at which chlorosilanes and TiCl₄ begin to etch fluoride powders, which tests only an order. Over 17 cases, the energy of an atom's whole removal from one flat face in r²SCAN+rVV10 put 28 of 38 like pairs (74%) in the measured order, where the mark was 75% and chance gives 50%. Those cases rest on seven slabs, and no other ligand or sort of surface was tested.", "A search with twice the effort and another seed led DFT to a form of one of the changed surfaces over 0.1 eV lower in 11 of 46 repeated cases (by up to 1.33 eV). Those repeats were made without any deeper search. On halides, slabs with 1.5 to 2.1 times the atoms changed 12 cases' energies by 0.076 eV on average (2.1% of their mean size), and by at most 0.22. VASP, on the same structures and where it found the same total moments, changed 26 cases' energies by 0.035 eV on average (1.3% of their mean size), and by at most 0.18. A finer k-mesh changed 24 cases' energies by 0.007 eV on average (0.2% of their mean size), and by at most 0.08.", "With two or more ligands on the atom, one search alone can miss a far lower form. ", "Molecules and crystals passed our check of the changes between like cases, against measured or tabulated enthalpies, which include the vibrations that these energies lack. r²SCAN+rVV10's mean errors, with their shares of the enthalpies' mean size, were 0.17 eV (5%) for 19 sublimations of halides, 0.10 eV (9%) for 13 gaseous dimers and adducts, 0.31 eV (33%) for 9 gas reactions that each exchange two to four F for Cl (half of it from InF₃ alone) and 0.33 eV (35%) for 4 reactions that form gaseous acetylacetonates. In the first two groups its values mostly lie above the enthalpies. On r²SCAN+rVV10's structures the four shares were 4, 8, 50 and 52% in HSE06-D3(BJ); 11, 10, 39 and 46% in rev-vdW-DF2; 43, 42, 41 and 53% in RPBE; 4, 5, 35 and 24% in ωB97M-V.", "Energies are electronic ones, extrapolated to no smearing, with no zero-point, thermal or entropy terms and no spin–orbit coupling. They hold for this slab and coverage, and the slab's size wasn't varied for this case.", "These are differences between minima. No barrier was calculated, nor any decomposition of the ligands, and each gas is the one written molecule, though some would condense or form larger ones."], "values": [{"quantity": "energy to take up the last ligand from its acid", "definition": "[the starting surface] + H₂ → [the surface with 1 H on its Ti atom and 1 F fewer] + HF", "eV": {"r²SCAN+rVV10": 1.91, "HSE06-D3(BJ)": 1.61, "rev-vdW-DF2": 1.76, "RPBE": 1.53, "ωB97M-V": 1.78}, "agreement": "The 4 methods with dispersion agree on the sign, and span 0.30 eV, or 16% of r²SCAN+rVV10's value. RPBE, without dispersion, has the same sign as r²SCAN+rVV10."}, {"quantity": "energy for the atom to leave with its ligands", "definition": "[the surface with 1 H on its Ti atom and 1 F fewer] → [the surface without its Ti atom and 4 F] + TiHF₃", "eV": {"r²SCAN+rVV10": 3.66, "HSE06-D3(BJ)": 3.74, "rev-vdW-DF2": 3.03, "RPBE": 1.5, "ωB97M-V": 3.5}, "agreement": "The 4 methods with dispersion agree on the sign, and span 0.71 eV, or 19% of r²SCAN+rVV10's value. RPBE, without dispersion, has the same sign as r²SCAN+rVV10."}, {"quantity": "energy for the atom to leave as its plain halide", "definition": "[the starting surface] → [the surface without its Ti atom and 4 F] + TiF₄", "eV": {"r²SCAN+rVV10": 3.5, "HSE06-D3(BJ)": 3.53, "rev-vdW-DF2": 2.78, "RPBE": 1.11, "ωB97M-V": 3.47}, "agreement": "The 4 methods with dispersion agree on the sign, and span 0.75 eV, or 21% of r²SCAN+rVV10's value. RPBE, without dispersion, has the same sign as r²SCAN+rVV10."}, {"quantity": "energy of the whole removal from this site", "definition": "[the starting surface] + H₂ → [the surface without its Ti atom and 4 F] + TiHF₃ + HF", "eV": {"r²SCAN+rVV10": 5.57, "HSE06-D3(BJ)": 5.35, "rev-vdW-DF2": 4.79, "RPBE": 3.03, "ωB97M-V": 5.29}, "agreement": "The 4 methods with dispersion agree on the sign, and span 0.78 eV, or 14% of r²SCAN+rVV10's value. RPBE, without dispersion, has the same sign as r²SCAN+rVV10."}, {"quantity": "energy to take up the last ligand from another reagent", "definition": "[the starting surface] + SiH₄ → [the surface with 1 H on its Ti atom and 1 F fewer] + SiH₃F", "eV": {"r²SCAN+rVV10": 0.76, "HSE06-D3(BJ)": 0.61, "rev-vdW-DF2": 0.66, "RPBE": 0.56, "ωB97M-V": 0.68}, "agreement": "The 4 methods with dispersion agree on the sign, and span 0.15 eV, or 20% of r²SCAN+rVV10's value. RPBE, without dispersion, has the same sign as r²SCAN+rVV10."}, {"quantity": "energy of the whole removal from this site by that reagent", "definition": "[the starting surface] + SiH₄ → [the surface without its Ti atom and 4 F] + TiHF₃ + SiH₃F", "eV": {"r²SCAN+rVV10": 4.41, "HSE06-D3(BJ)": 4.35, "rev-vdW-DF2": 3.69, "RPBE": 2.06, "ωB97M-V": 4.19}, "agreement": "The 4 methods with dispersion agree on the sign, and span 0.72 eV, or 16% of r²SCAN+rVV10's value. RPBE, without dispersion, has the same sign as r²SCAN+rVV10."}], "notes": ["In the search for the surface with 1 H on its Ti atom and 1 F fewer, the learned potential met a form 1.70 eV below its own lowest, in which a ligand broke up or bonded to another atom than a metal's, and which DFT didn't calculate. That form was passed over, so the state may be metastable.", "Around the vacancy, 1 of the surface's own O has changed site. That state's energy includes this, on which the methods can differ much."], "states": {"about": "All of these are r²SCAN+rVV10's, unless a key names another method. An atom's number is its place in the cell, and a bonded neighbour is any atom within about 1.3 times the sum of the covalent radii. A slab's gap and edges are those of the whole thin slab at its k-points, surface states and underside included, so they aren't the material's own. Those points omit Γ, so they can overstate even the slab's gap, and serve only to compare states. Where a molecule has no bound empty level, its LUMO is a state of its box. The dipole is the whole cell's, and is positive where its positive end is on top. Numbers differ from state to state. Positions are those of the reacting atom, its ligands and their bonded neighbours, or of the atoms around a vacancy, with the vacuum along +z.", "each": [{"state": "the starting surface", "formula": "Ti₄₈O₈₄F₂₄", "bonded_neighbours_Å": {"Ti144": "F156 1.75, F150 1.99, O138 1.93, O137 1.93, O131 1.97, O118 2.07"}, "bonds_that_tie_it_to_the_surface_Å": {"Ti144": [1.93, 1.93, 1.97, 1.99, 2.07]}, "bader_charges_e": {"Ti144": 2.42}, "gap_eV": {"r²SCAN+rVV10": 2.98, "HSE06-D3(BJ)": 4.13}, "band_edges_from_the_vacuum_eV": {"r²SCAN+rVV10": {"highest_filled": -9.61, "lowest_empty": -6.63}, "HSE06-D3(BJ)": {"highest_filled": -10.48, "lowest_empty": -6.35}}, "dipole_e_Å": -0.02, "positions_Å": "O118 7.54 7.32 17.61; O131 7.54 4.38 18.50; O137 9.43 5.88 19.04; O138 5.65 5.88 19.03; Ti144 7.54 6.17 19.33; F150 7.54 8.07 19.91; F156 7.54 5.75 21.02"}, {"state": "the surface with 1 H on its Ti atom and 1 F fewer", "formula": "Ti₄₈HO₈₄F₂₃", "other_starts_relaxed_by_dft_lie_higher_by_eV": [0.12], "bonded_neighbours_Å": {"Ti144": "F155 1.76, H156 1.92, O138 1.94, O137 1.94, O118 1.96, O131 2.01"}, "bonds_that_tie_it_to_the_surface_Å": {"Ti144": [1.94, 1.94, 1.96, 2.01]}, "ligands'_bonds_to_metal_atoms_Å": ["H: H156–Ti124 1.83, H156–Ti144 1.92"], "rise_from_its_starting_place_Å": -0.08, "bader_charges_e": {"Ti144": 2.35, "H156": -0.47}, "gap_eV": {"r²SCAN+rVV10": 2.72, "HSE06-D3(BJ)": 3.77}, "band_edges_from_the_vacuum_eV": {"r²SCAN+rVV10": {"highest_filled": -9.34, "lowest_empty": -6.62}, "HSE06-D3(BJ)": {"highest_filled": -10.1, "lowest_empty": -6.33}}, "dipole_e_Å": 0.0, "positions_Å": "O118 7.54 7.33 17.60; Ti124 7.54 9.19 18.27; O131 7.54 4.38 18.51; O137 9.43 5.89 19.02; O138 5.65 5.89 19.02; Ti144 7.54 6.26 19.24; F155 7.54 6.14 21.00; H156 7.54 8.11 19.73"}, {"state": "H₂", "formula": "H₂", "bonded_neighbours_Å": {"H1": "H2 0.74"}, "bader_charges_e": {"H1": 0.0, "H2": 0.0}}, {"state": "HF", "formula": "HF", "bonded_neighbours_Å": {"H1": "F2 0.92"}, "bader_charges_e": {"H1": 0.72, "F2": -0.72}}, {"state": "the surface without its Ti atom and 4 F", "formula": "Ti₄₇O₈₄F₂₀", "other_starts_relaxed_by_dft_lie_higher_by_eV": [0.09, 0.11, 0.27], "bonded_neighbours_Å": {"F151": "Ti123 1.98, Ti141 2.00", "O138": "Ti121 1.79, Ti140 1.85", "O118": "Ti124 1.79, Ti108 1.86", "O131": "Ti123 1.77, Ti121 1.84", "Ti123": "O131 1.77, O111 1.88, O115 1.97, O130 2.08, F151 1.98, F147 1.98", "Ti124": "O114 1.78, O118 1.79, O129 1.93, O127 1.93, O135 2.14", "Ti140": "O120 1.80, O137 1.84, O138 1.85, O134 1.94, O128 2.07", "Ti141": "F148 1.76, F151 2.00, F144 2.04, O134 1.86, O130 1.89, O117 2.06"}, "gap_eV": {"r²SCAN+rVV10": 2.94, "HSE06-D3(BJ)": 4.1}, "dipole_e_Å": 0.5, "positions_Å": "O118 18.85 7.41 17.59; Ti123 9.31 3.95 18.30; Ti124 18.87 9.12 18.12; O131 7.54 3.99 18.49; O138 16.89 5.73 19.19; Ti140 15.12 6.24 19.05; Ti141 11.41 6.06 19.31; F151 9.44 5.80 19.01"}, {"state": "TiHF₃", "formula": "TiHF₃", "bonded_neighbours_Å": {"Ti1": "H2 1.68, F5 1.75, F4 1.75, F3 1.75"}, "bader_charges_e": {"Ti1": 2.26, "H2": -0.42, "F3": -0.61, "F4": -0.61, "F5": -0.61}, "homo_lumo_gap_eV": {"r²SCAN+rVV10": 4.55, "HSE06-D3(BJ)": 5.95}, "positions_Å": "Ti1 8.39 8.36 8.12; H2 6.79 8.18 8.62; F3 9.02 6.75 7.95; F4 8.32 9.23 6.61; F5 9.18 9.27 9.38"}, {"state": "TiF₄", "formula": "TiF₄", "bonded_neighbours_Å": {"Ti1": "F4 1.75, F5 1.75, F3 1.75, F2 1.75"}, "bader_charges_e": {"Ti1": 2.42, "F5": -0.61}}, {"state": "SiH₄", "formula": "SiH₄", "bonded_neighbours_Å": {"Si1": "H2 1.48, H4 1.48, H3 1.48, H5 1.48"}, "bader_charges_e": {"Si1": 2.77, "H5": -0.69}}, {"state": "SiH₃F", "formula": "SiH₃F", "bonded_neighbours_Å": {"Si1": "H3 1.48, H2 1.48, H4 1.48, F5 1.60"}, "bader_charges_e": {"Si1": 2.96, "H4": -0.7, "F5": -0.87}}]}, "run_times": ["r²SCAN+rVV10 relaxation in our DFT code, with the learned potential PET-MAD choosing the steps, 11 runs (151 to 156 atoms): 128 to 568 s each on 16 vCPUs (AMD EPYC, AMD EPYC 9755, Intel Xeon).", "r²SCAN+rVV10 single point in our DFT code, with a search for lower electronic states, 11 runs (151 to 156 atoms): 358 to 1,572 s each on 16 vCPUs (AMD EPYC, AMD EPYC 9755, Intel Xeon).", "search for low forms with the learned potential PET-MAD and D3(BJ), 5 runs (151 to 156 atoms): 1,688 to 4,584 s each on 16 vCPUs (AMD EPYC, Intel Xeon).", "search for low forms with the learned potential PET-MAD and D3(BJ) (156 atoms): 3,564 s on 32 vCPUs (AMD EPYC).", "rev-vdW-DF2 single point in our DFT code, with a search for lower electronic states, 4 runs (151 to 156 atoms): 239 to 424 s each on 16 vCPUs (AMD EPYC 9755, Intel Xeon).", "RPBE single point in our DFT code, with a search for lower electronic states, 4 runs (151 to 156 atoms): 184 to 353 s each on 16 vCPUs (AMD EPYC, AMD EPYC 9755).", "HSE06-D3(BJ) single point in our DFT code, with a search for lower electronic states (156 atoms): 48 s on one H200.", "ωB97M-V single point in our DFT code, with a search for lower electronic states (156 atoms): 125 s on one H200.", "HSE06-D3(BJ) single point in our DFT code, with a search for lower electronic states, 3 runs (151 to 156 atoms): 50 to 55 s each on one H100.", "ωB97M-V single point in our DFT code, with a search for lower electronic states, 3 runs (151 to 156 atoms): 128 to 137 s each on one H100.", "search for a molecule's low forms with the learned potential OrbMol-v2, 6 runs (2 to 5 atoms): 10 to 16 s each on 8 vCPUs (AMD EPYC, Intel Xeon).", "r²SCAN+rVV10 relaxation of a molecule in our DFT code, with the learned potential OrbMol-v2 choosing the steps, 6 runs (2 to 5 atoms): 10 to 37 s each on 16 vCPUs (AMD EPYC).", "r²SCAN+rVV10 single point of a molecule in our DFT code, with a search for lower electronic states, 6 runs (2 to 5 atoms): 32 to 86 s each on 8 vCPUs (AMD EPYC).", "rev-vdW-DF2 single point of a molecule in our DFT code, with a search for lower electronic states, 6 runs (2 to 5 atoms): 16 to 39 s each on 8 vCPUs (AMD EPYC).", "RPBE single point of a molecule in our DFT code, with a search for lower electronic states, 6 runs (2 to 5 atoms): 8 to 19 s each on 8 vCPUs (AMD EPYC).", "HSE06-D3(BJ) single point of a molecule in our DFT code, with a search for lower electronic states, 5 runs (2 to 5 atoms): 19 to 42 s each on 8 vCPUs (AMD EPYC).", "ωB97M-V single point of a molecule in our DFT code, with a search for lower electronic states, 5 runs (2 to 5 atoms): 66 to 215 s each on 8 vCPUs (AMD EPYC).", "HSE06-D3(BJ) single point of a molecule in our DFT code, with a search for lower electronic states (5 atoms): 11 s on one H200.", "ωB97M-V single point of a molecule in our DFT code, with a search for lower electronic states (5 atoms): 10 s on one H200."]}